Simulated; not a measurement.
{"formula": "LaCuGe2", "space_group": "Cmcm", "property": "phonon-limited electrical resistivity", "method": {"name": "Harmonic phonons and their coupling to the electrons by linear response in r²SCAN, without spin–orbit coupling, and then the Boltzmann equation, whose result our own script scales to the converged plasma energy", "program": "dft", "known_error": "In our tests it gave 0.35 to 1.6 times the measured resistivities of 37 compounds, and typically 0.85 times."}, "notes": ["The mesh of phonons stands for a supercell 13 Å wide. The electrons' smearing of 0.4 eV, with which the phonons were calculated, can hide a weak charge-density wave. For the sums over the Fermi surface, the phonons and their coupling were interpolated onto a much denser mesh.", "The resistivity that is given without an axis is the inverse of the conductivity's mean over directions, the mean free path is a mean too, and the plasma energy a root mean square.", "In our tests on 20 superconductors, λ in r²SCAN was typically 1.5 times the value inferred from experiment."], "caution": "Some of these results are doubtful; see the notes after them.", "structure": {"cell": {"a": 4.4, "b": 17.213, "c": 4.249}, "sites": [["La", "4c", 0, 0.1062, 0.25], ["Cu", "4c", 0, 0.3212, 0.25], ["Ge", "4c", 0, 0.4603, 0.25], ["Ge", "4c", 0, 0.7515, 0.25]], "relaxed_in": "r²SCAN", "starting_structure": "a calculated one from the Materials Project"}, "values": {"resistivity_300K_microohm_cm": 36, "resistivity_by_axis_300K_microohm_cm": {"a": 28, "b": 70, "c": 30}, "resistivity_rise_300K_percent_per_K": 0.35, "resistivity_77K_microohm_cm": 6.9, "resistivity_of_8nm_wire_along_best_of_three_axes_300K_microohm_cm": 56, "current_weighted_mean_free_path_300K_nm": 7.5, "drude_lifetime_300K_fs": 10, "electronic_thermal_conductivity_by_wiedemann_franz_300K_W_per_m_K": 20, "plasma_energy_eV": 3.6, "plasma_energy_by_axis_eV": {"a": 4.1, "b": 2.5, "c": 3.9}, "root_mean_square_fermi_speed_1e6_m_per_s": 0.6, "states_of_both_spins_at_fermi_level_per_eV_per_atom": 0.27, "electron_phonon_coupling_lambda": 0.4, "transport_electron_phonon_coupling": 0.41, "phonon_energy_below_which_half_of_the_transport_coupling_lies_meV": 11, "phonon_energy_below_which_half_of_the_resistivity_at_77K_lies_meV": 10}, "ground_state": {"method": "r²SCAN", "program": "dft", "energy_above_hull_meV_per_atom": 0, "magnetic_order": "none"}, "notes_on_the_results": {"notes": ["In μΩ cm, the resistivity is 1207 times the transport coupling, λ_tr, over the square of the plasma energy in eV, times 0.97 for how fully 300 K excites the phonons, and times 0.98 for the rest: the current favours the states that scatter least, and the bands change within kT of the Fermi level. The rise with temperature and the value at 77 K are by Ziman's formula, which at 77 K lay 10 to 80% above the full Boltzmann equation in our tests.", "The wire is a square one along a, the best of three directions at right angles, whose walls scatter every electron diffusely. Wires in other directions may differ: in our two tests on cubic metals, they gave up to 7% more in NiAl, and about twice as much in ReO₃.", "The mean free path isn't scaled to the converged plasma energy, and its convergence with the mesh for the Fermi surface wasn't checked. With an eighth of the points on the mesh for the Fermi surface, the resistivity comes out within 1%, and the wire's differs by under 1%. The full mesh's density of states is within 3% of the converged one. The phonons' own mesh wasn't refined. The phonons were calculated directly at none of the wavevectors that would double the primitive cell, so an instability there could be missed."]}, "run_times": {"this_property": ["r²SCAN single point, 2 runs (8 atoms): 8 s (64 k-points) and 17 s (512 k-points) on 4 vCPUs (Intel Xeon).", "r²SCAN relaxation (8 atoms, 280 k-points, 6 steps): 15 s on 16 vCPUs (Intel Xeon).", "r²SCAN DFPT electron–phonon coupling with its ground state, Boltzmann resistivity and Eliashberg equations (8 atoms, 405 k-points, 15-point q-mesh, 7,680-point fine k- and q-mesh): 23 min on 60 vCPUs (Intel Xeon).", "Together these used 23 vCPU-hours."]}}